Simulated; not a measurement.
{"formula": "K3CuF6", "space_group": "P-1", "property": "refractive index and optical absorption", "method": {"name": "r²SCAN by independent particles, moved to HSE06's gap, without excitons, local fields, phonons or spin–orbit coupling", "program": "dft", "known_error": "We have no test on magnets, and in our tests on 54 other crystals with direct gaps over 1.2 eV, it missed the refractive index measured below the gap by 3% on average."}, "notes": ["In a magnet one shift for all transitions is crude, and those within an ion's own shell, which colour many such crystals, are missing.", "The onsets share the error of HSE06's gap. In our tests on 44 magnetic insulators of 3d metals, HSE06 missed the measured gap, mostly an edge of absorption, by 0.7 eV on average, and was usually too wide.", "The remaining notes are on the crystal's structure and ground state.", "r²SCAN can choose the wrong magnetic order, or give one to a crystal that really has none."], "caution": "The crystal's structure or ground state is in some doubt; see the notes after the results.", "values": {"refractive_index_at_long_wavelengths": 1.48, "electronic_permittivity": 2.19, "refractive_index_at_589_nm": 1.5, "birefringence_at_long_wavelengths": 0.005, "birefringence_at_589_nm": 0.006, "abbe_number": 32, "onset_of_direct_absorption_at_1_per_μm_eV": 4.38, "onset_above_band_gap_eV": 0.0, "onset_of_direct_absorption_at_10_per_μm_eV": 4.41, "direct_absorption_at_589_nm_per_μm": 0, "efficiency_of_an_ideal_solar_cell_0.5_μm_thick_by_direct_absorption_percent": 0.0}, "structure": {"cell": {"a": 5.935, "b": 5.992, "c": 6.156, "alpha": 62, "beta": 61.7, "gamma": 60.52}, "sites": [["K", "1a", 0, 0, 0], ["K", "2i", 0.2481, 0.2493, 0.2679], ["Cu", "1h", 0.5, 0.5, 0.5], ["F", "2i", 0.2371, 0.3308, 0.6679], ["F", "2i", 0.2436, 0.7831, 0.6449], ["F", "2i", 0.3789, 0.6893, 0.2048]], "relaxed_in": "r²SCAN", "starting_structure": "a calculated one from the Alexandria database"}, "ground_state": {"method": "r²SCAN", "program": "dft", "energy_above_hull_meV_per_atom": 0, "magnetic_order": "antiferromagnetic"}, "notes_on_the_results": {"notes": ["Every transition is moved up by 2.04 eV, which makes the least direct gap 4.38 eV, as in HSE06. That is also its band gap.", "The transition across r²SCAN's least direct gap is forbidden or nearly so: its Kane energy 2|p|²/m is under 0.01 eV. The first transition at that point whose mean Kane energy is 1 eV or more lies 2.42 eV higher. But absorption is strong just above that gap, so the transition across the least direct gap doesn't describe the edge.", "Up to 11 eV, the mean ε₂, smoothed by 0.1 eV, has peaks of 3.5 at 5.4 eV and 6.6 at 6.8 eV.", "The remaining notes are on the crystal's structure and ground state.", "Without a U, the gap in r²SCAN of a compound with moments on an open d shell can be several times too narrow."]}, "run_times": {"this_property": ["HSE06 single point with band energies (20 atoms, 24 k-points, bands at 4 k-points, spin-polarised): 69 s on 16 vCPUs (Intel Xeon).", "r²SCAN single point with independent-particle optics (20 atoms, 126 k-points, 154 bands, k·p interpolation between the k-points, spin-polarised): 92 s on 16 vCPUs (Intel Xeon).", "r²SCAN single point with independent-particle optics (20 atoms, 126 k-points, 1 k-point for the optics, 30 empty bands, spin-polarised): 36 s on 16 vCPUs (AMD EPYC).", "Together these used 53 vCPU-minutes."]}}